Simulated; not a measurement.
{"formula": "CaZnSi3O8", "space_group": "P-1", "property": "Seebeck coefficient against doping and temperature", "of": {"carriers": "electrons"}, "method": {"name": "Boltzmann equation at a constant relaxation time, on r²SCAN's bands with spin–orbit coupling", "program": "The DFT code and BoltzTraP2 26.3.1", "known_error": "In our only tests with gaps over 1 eV in r²SCAN, on three oxides and TiCoSb, whose gaps reach 2.2 eV, it fell short of all 14 measured coefficients, typically by a third."}, "notes": ["BoltzTraP2 interpolated the bands from 205 k-points that symmetry leaves distinct, and misses further points near the edges by about 1 meV.", "Each mass is that of one parabolic band with as many electrons and the same conductivity or Seebeck coefficient.", "The values without an axis are for grains of all orientations side by side. In so low a symmetry the axes are the conductivity's principal ones, which are found anew at each doping and temperature.", "While one sign of carrier conducts, the coefficient depends on how the relaxation time changes with energy, and not on its length. The second set of values has scattering in proportion to the density of states, which in doped crystals missed measurements by more, nearly always falling short, and sometimes had the wrong sign.", "The highest power factor is sought among the dopings of 10¹⁷ to 10²¹ per cm³ that give the coefficient the carriers' own sign, and leave the Fermi level within 0.5 eV of the gap.", "Doping only moves the Fermi level in the static crystal's bands, which is crude at 10²¹ per cm³. Phonon drag and polarons are left out, and whether the crystal can be so doped or so heated isn't calculated.", "The remaining notes are on the crystal's structure and ground state.", "The gap in r²SCAN is typically 20 to 30% too narrow, by our tests."], "caution": "Some of these results are doubtful; see the notes after them.", "values": {"net_doping_per_cm3": [1e+18, 1e+19, 1e+20, 1e+21], "seebeck_coefficient_microvolt_per_K": {"300 K": [-403, -212, -68, null], "600 K": [-493, -297, -123, null], "900 K": [-546, -350, -166, null]}, "seebeck_coefficient_with_scattering_by_density_of_states_microvolt_per_K": {"300 K": [-354, -170, -44, null], "600 K": [-445, -251, -87, null], "900 K": [-496, -301, -122, null]}, "seebeck_coefficient_by_axis_microvolt_per_K": {"best conducting": {"300 K": [-403, -212, -68, null], "600 K": [-493, -297, -123, null], "900 K": [-546, -349, -165, null]}, "second": {"300 K": [-403, -212, -68, null], "600 K": [-493, -298, -123, null], "900 K": [-546, -350, -166, null]}, "third": {"300 K": [-403, -212, -68, null], "600 K": [-493, -297, -123, null], "900 K": [-546, -349, -165, null]}}, "conductivity_over_relaxation_time_1e18_per_ohm_m_s": {"300 K": [0.056, 0.56, 5.4, null], "600 K": [0.055, 0.55, 5.3, null], "900 K": [0.053, 0.53, 5.2, null]}, "conductivity_over_relaxation_time_by_axis_1e18_per_ohm_m_s": {"best conducting": {"300 K": [0.059, 0.59, 5.7, null], "600 K": [0.058, 0.58, 5.6, null], "900 K": [0.056, 0.56, 5.5, null]}, "second": {"300 K": [0.055, 0.55, 5.3, null], "600 K": [0.054, 0.53, 5.2, null], "900 K": [0.052, 0.52, 5.1, null]}, "third": {"300 K": [0.054, 0.54, 5.2, null], "600 K": [0.053, 0.53, 5.1, null], "900 K": [0.051, 0.51, 5.0, null]}}, "fermi_level_above_the_conduction_band_bottom_eV": {"300 K": [-0.06, 0.01, 0.15, null], "600 K": [-0.17, -0.04, 0.14, null], "900 K": [-0.3, -0.12, 0.11, null]}, "conductivity_mass_in_electron_masses": {"300 K": [0.5, 0.5, 0.52, null], "600 K": [0.51, 0.52, 0.53, null], "900 K": [0.53, 0.53, 0.54, null]}, "seebeck_mass_in_electron_masses": {"300 K": [0.49, 0.5, 0.5, null], "600 K": [0.5, 0.5, 0.5, null], "900 K": [0.5, 0.5, 0.51, null]}, "highest_power_factor_over_relaxation_time_1e10_W_per_m_K2_s": {"300 K": 2.9, "600 K": 8.1, "900 K": 15}, "doping_at_that_power_factor_per_cm3": {"300 K": 3e+19, "600 K": 8e+19, "900 K": 2e+20}, "seebeck_coefficient_at_that_power_factor_microvolt_per_K": {"300 K": -129, "600 K": -136, "900 K": -134}, "gap_of_these_bands_eV": 4.83}, "structure": {"cell": {"a": 7.214, "b": 8.117, "c": 7.963, "alpha": 53.88, "beta": 73.66, "gamma": 63.74}, "sites": [["Ca", "2i", 0.1484, 0.2241, 0.0454], ["Zn", "2i", 0.2057, 0.6754, 0.6367], ["Si", "2i", 0.2483, 0.3336, 0.3399], ["Si", "2i", 0.3084, 0.9181, 0.7771], ["Si", "2i", 0.3687, 0.7246, 0.2213], ["O", "2i", 0.0492, 0.4038, 0.2271], ["O", "2i", 0.175, 0.791, 0.8045], ["O", "2i", 0.2315, 0.1714, 0.589], ["O", "2i", 0.2656, 0.8446, 0.3468], ["O", "2i", 0.2738, 0.5418, 0.2985], ["O", "2i", 0.2826, 0.9293, 0.9825], ["O", "2i", 0.3845, 0.3696, 0.7913], ["O", "2i", 0.4448, 0.2026, 0.2489]], "relaxed_in": "r²SCAN", "starting_structure": "a measured one from the Crystallography Open Database"}, "ground_state": {"method": "r²SCAN", "program": "dft", "energy_above_hull_meV_per_atom": 4, "magnetic_order": "none"}, "notes_on_the_results": {"notes": ["The bands have a gap of 4.83 eV, against a gap of 4.83 eV without spin–orbit coupling.", "Within 0.3 eV of their bottom, the conduction bands have minima at Γ (one valley).", "A null Seebeck coefficient at one doping is where the Fermi level would lie over 0.5 eV beyond the gap, which wasn't calculated.", "The remaining notes are on the crystal's structure and ground state.", "The crystal's relaxation began in space group P-1 with 52 atoms in the primitive cell, and ended within 0.03 Å of a smaller cell in that group."]}, "run_times": {"this_property": ["r²SCAN+SOC single point with band energies, 3 runs (26 atoms, 36 k-points): from 41 s (bands at 103 k-points) to 62 s (bands at 63 k-points) on 16 vCPUs, summing to 2.5 min.", "BoltzTraP2, band interpolation and Boltzmann transport (26 atoms, 12 bands, 205 irreducible k-points): 6 s on 4 vCPUs (AMD EPYC).", "BoltzTraP2, band interpolation and search for valleys (26 atoms, 12 bands, 205 irreducible k-points): 4 s on 4 vCPUs (AMD EPYC).", "Together these used 41 vCPU-minutes."]}}